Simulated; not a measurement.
{"formula": "TlCu2TaS4", "space_group": "Ama2", "property": "spin–orbit splittings at the band edges", "method": {"name": "r²SCAN with spin–orbit coupling", "program": "dft", "known_error": "In our tests on 11 semiconductors with no atom heavier than tellurium, r²SCAN's split-off energies were typically 5% under the measured ones (in Carrier and Wei, arXiv:cond-mat/0403409), while its gaps are usually too narrow, and its spin splittings have had only one test against measurement (Sakano et al., arXiv:1205.3005)."}, "notes": ["The bands, and so the gap, were made self-consistent with spin–orbit coupling, with no atom moved.", "Coordinates of k are in the reciprocal axes of the conventional cell.", "The remaining notes are on the crystal's structure and ground state.", "r²SCAN puts Cu's and Ag's filled d levels too high, so such a compound's gap is typically 0.6 to 1.1 eV too narrow, and can close.", "With spin–orbit coupling a gap in r²SCAN is usually too narrow, so it needn't be nearer the real one than the gap without."], "structure": {"cell": {"a": 7.418, "b": 18.394, "c": 5.521}, "sites": [["Tl", "4b", 0.25, 0.1815, 0], ["Cu", "4a", 0, 0, 0.2265], ["Cu", "4b", 0.25, 0.394, 0.2084], ["Ta", "4b", 0.25, 0.3885, 0.7079], ["S", "4b", 0.25, 0.2909, 0.4539], ["S", "4b", 0.25, 0.493, 0.4715], ["S", "8c", 0, 0.106, 0.4525]], "relaxed_in": "r²SCAN", "starting_structure": "a measured one from the Crystallography Open Database"}, "values": {"r²SCAN_gap_without_the_coupling_eV": 1.99, "r²SCAN_gap_with_the_coupling_eV": 1.72, "valence_top_at": "zone-boundary point k = (0, 1, 0)", "conduction_bottom_at": "near k = (0, 0.75, 0)", "valence_spin_splitting_meV": 0, "valence_spin_splitting_coefficient_α_eV_Å": "under 0.05", "conduction_spin_splitting_meV": 140, "conduction_spin_splitting_coefficient_α_eV_Å": 0.89}, "ground_state": {"method": "r²SCAN", "program": "dft", "energy_above_hull_meV_per_atom": 0, "magnetic_order": "none"}, "notes_on_the_results": {"notes": ["Without the coupling, neither edge is a threefold level that lies clear of the other bands, so no split-off energy is given.", "Spins at the valence edge: the band's two branches lie within 1 meV of each other. Near the zone-boundary point k = (0, 1, 0) they have no splitting that is linear in k, or one with a coefficient under 0.05 eV Å. The fit gives about 0.019, which is too small to be resolved here.", "Spins at the conduction edge: the band's two branches lie 137 meV apart. The edge lies 0.085 Å⁻¹ from the zone-boundary point k = (0, 1, 0), where time reversal makes them meet, and 33 meV lower than the band there. Near that point they part by 2αk, with a linear coefficient α of 0.89 eV Å along [0 1 0], 0.59 along [1 0 0], and next to nothing at right angles to both. The spins keep mostly to one axis, along [1 0 0]. Their component along it makes up 100% of their squared length, with each direction of k weighted by its splitting squared. But the spin–orbit field that splits the branches keeps less to one axis than the spins do, since they follow it more fully along some axes than along others. The field's share, which is the largest α² over the sum of α² along α's three principal axes, is 69%, and counts as the overall share. Rashba's pattern makes up 57% of the spins' squared length, with the same weights."]}, "run_times": {"this_property": ["r²SCAN+SOC single point with band energies (16 atoms, 24 k-points, with a search for the band edges over many further k-points): 78 s on 16 vCPUs (AMD EPYC)."]}}